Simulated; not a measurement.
{"formula": "Na4Y3PaSe8", "space_group": "R-3m", "property": "Bader charges", "method": {"name": "r²SCAN+rVV10, with Bader's analysis of the density", "program": "our DFT code", "known_error": "In our tests on over 100 crystals, our DFT code's and VASP's mean charges of an element differed by 0.01 e in the median, and by about 0.3 e at most, in perchlorates, where our DFT code's match a calculation with all the electrons."}, "notes": ["Sites are numbered by element in the order of the structure's list, and are given only where an element's atoms differ by 0.05 e or more.", "A Bader charge is not an oxidation state: in a salt it's usually smaller, and in an alloy it also counts how the atoms share the space.", "Our own script averages the atoms' charges, and gives any maximum of the density on a bond between two like atoms of a non-metal or metalloid to those atoms.", "Electrons between the atoms, as in an electride, count as an atom's unless the density has a maximum there.", "The values leave out spin–orbit coupling.", "The remaining notes are on the crystal's structure and ground state.", "Few compounds of Pa have been made, so a missing competing phase is likelier than usual.", "A partly filled 5f shell has several states in r²SCAN, and a calculation can end in one that is up to 0.1 eV per atom above the lowest, with another gap and another ranking of the magnetic orders.", "r²SCAN+rVV10 can give a metal moments that are too large, or that the real one lacks, and can choose the wrong order."], "caution": "The crystal's structure or ground state is in some doubt; see the notes after the results.", "values": {"mean_charges_e": {"Na": 0.86, "Y": 1.93, "Pa": 1.99, "Se": -1.4}, "charges_of_unlike_sites_e": {"Se1": -1.44, "Se2": -1.39}, "mean_basin_volumes_Å3": {"Na": 9.4, "Y": 15.4, "Pa": 22.0, "Se": 37.4}}, "structure": {"cell": {"a": 8.246, "c": 20.651}, "sites": [["Na", "3a", 0, 0, 0], ["Na", "9e", 0.5, 0, 0], ["Y", "9d", 0.5, 0, 0.5], ["Pa", "3b", 0, 0, 0.5], ["Se", "6c", 0, 0, 0.2446], ["Se", "18h", 0.1654, 0.8346, 0.0877]], "relaxed_in": "r²SCAN+rVV10", "starting_structure": "a calculated one from the Alexandria database"}, "ground_state": {"method": "r²SCAN+rVV10", "program": "our DFT code", "energy_above_hull_meV_per_atom": 25, "magnetic_order": "antiferromagnetic"}, "notes_on_the_results": {"notes": ["The remaining notes are on the crystal's structure and ground state.", "The ground state's moments on protactinium are the spins alone, without the orbital moments that spin–orbit coupling brings. The real moments on protactinium, and their order, may be quite different, or they may vanish.", "The ground state's Fermi level lies about 0.5 eV above a gap of about 2.1 eV, with 4 electrons between them for every 32 atoms. r²SCAN puts the filled 5f levels of protactinium too high and the empty ones too low, which can close a gap.", "Spin–orbit coupling takes the ground state's density of states at the Fermi level from 0.33 to 0.42 per eV per atom."]}, "run_times": {"this_property": ["Our DFT code, r²SCAN+rVV10 single point with Bader charges (32 atoms, 256 k-points, spin-polarised): 14 min on 16 vCPUs (Intel Xeon)."]}}